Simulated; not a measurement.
{"material": "amorphous SiO₂/largely crystalline HfO₂ with an oxide layer of 50% La and 50% U", "family": "dipole layers between amorphous silica and largely crystalline hafnia", "design": {"dopant": "U", "codopant": "La", "share": 50}, "added_cations_1e14_per_cm2": {"La": 3.63, "U": 3.63}, "method": "Learned potentials made this structure. NEP89 quenched the two films, and PET-MAD relaxed them, and then, with every mass set to 25 u, melted the middle of the stack at 5000 K, held it at 3200 K for 4.5 ps, cooled it to 1400 K in 9 ps and then to 100 K, and relaxed it. r²SCAN at 500 eV (PAW, Γ point, dipole correction) then relaxed it for up to 12 steps, towards 0.12 eV/Å. Atoms tagged 0 stayed where the potentials put them, and those tagged 2 moved as one body. The undoped stacks' and crystalline oxides' values were calculated beforehand in the DFT code, with the same PAW files. A threshold shift is the vacuum step of a blank, which is the same stack with a layer of HfO₂, less this stack's.", "check_against_measurements": "This method missed its check: for six elements, differences between mean shifts were 0.32 V off, where 0.25 was allowed and predicting no change gives 0.44. That supports a large change's direction, and not its size. The other quantities are unchecked. No measured shift was compared for U.", "limits": "There is no silicon channel, gate metal or fixed charge, and the layer was put at the interface by hand. The potentials have no explicit long-range electrostatics. PET-MAD's energies favour large dipoles more than r²SCAN's do, so it probably exaggerates differences between layers. The slab's free faces can set its gap. The melt's height is fixed by an assumed volume for each oxide, which the added thickness mostly repeats.", "note": "This is one small glass. Its step scatters from glass to glass by 0.6 to 1.2 V, depending on the layer, so only the mean of many is a prediction. A state's shares are as the DFT code divides it among the atoms, and another division would give other shares.", "zero_of_the_shifts": "The blank only adds HfO₂ to HfO₂, which should shift nothing, yet its vacuum step lies 0.26 ± 0.05 V from that of the stack with no layer, for an unknown cause. So the zero of these shifts is unsure by about that much, and those from the blank were mostly more negative than the measured ones.", "threshold_shift_of_all_cells_V": {"mean": -0.339, "standard_error": 0.064, "cells": 125, "mean_from_the_stack_with_no_layer": -0.081}, "r2SCAN": {"vacuum_step_hafnia_less_silica_eV": -2.289, "slab_gap_eV": 1.325, "highest_filled_state_shares": {"Si": 0.03, "O": 0.95, "Hf": 0.0, "U": 0.0, "La": 0.02}, "lowest_empty_state_shares": {"Si": 0.0, "O": 0.13, "Hf": 0.01, "U": 0.86, "La": 0.0}, "threshold_shift_V": 1.438, "largest_force_left_eV_per_angstrom": 0.314, "dopants": {"La": {"effective_coordination_number": 6.13, "oxygen_bond_angstrom": 2.463, "share_of_its_oxygens_on_Si": 0.39, "share_of_its_oxygens_on_Hf": 0.61}, "U": {"effective_coordination_number": 4.96, "oxygen_bond_angstrom": 2.051, "share_of_its_oxygens_on_Si": 0.14, "share_of_its_oxygens_on_Hf": 0.62}}, "Si_O_Si_bridges": 41, "oxygens_on_one_Si": 14, "O_O_bonds": 0}, "structure_from_the_learned_potentials": {"cell_angstrom": [10.5, 10.5, 30.0], "elements": "Si O Si O O O O O O Si O O O O Si Si O Si O Si O O O O Si O Si Si O O Si O O Si Si Si O O O Si O Si O O O Si Si Si Si O O O O O O O O O O O Si Si O O Si O O Si O O O O O O O Hf Hf O O Hf O O O Hf O O Hf O Hf O O Hf O Hf O O Hf Hf O O Hf O O Hf O O O O Hf Hf Hf O O O O O Hf O Hf O O O O O O O O Hf Hf O O O Hf Hf Hf O O O O O O Hf Hf O O U O O O La O O O O La La O O O O O U O O O O U U La O", "tags": "00010100001101010001111001111001111101100101001000011001000111011110001111212111112121212121211111221211212122221112212222211211122122121222122211111111111111111111111111", "positions_angstrom": [[9.522, 5.212, 6.412], [1.116, 10.161, 7.622], [8.882, 2.516, 6.405], [2.743, 2.623, 11.871], [2.77, 6.05, 5.579], [4.222, 0.61, 11.941], [8.828, 3.955, 5.628], [6.67, 3.954, 8.978], [2.35, 8.626, 5.697], [1.227, 9.735, 6.033], [0.147, 9.874, 14.644], [0.798, 4.381, 14.568], [7.623, 1.512, 6.138], [4.302, 8.409, 9.936], [9.323, 7.994, 6.352], [3.417, 4.474, 9.126], [2.025, 3.406, 5.317], [4.542, 7.228, 8.862], [2.175, 1.933, 7.368], [2.743, 1.038, 11.465], [8.791, 1.391, 10.713], [0.133, 1.263, 9.044], [4.498, 4.062, 16.772], [5.944, 7.46, 8.044], [6.15, 8.318, 6.664], [5.199, 6.591, 17.086], [1.922, 5.461, 13.974], [10.083, 7.981, 9.492], [2.62, 0.816, 9.806], [8.635, 5.38, 7.78], [1.447, 2.0, 5.91], [8.291, 8.216, 12.426], [6.141, 2.064, 10.859], [7.923, 7.032, 11.327], [9.251, 2.905, 11.309], [1.739, 3.809, 11.427], [1.71, 0.561, 5.19], [4.265, 3.15, 9.432], [6.407, 7.309, 10.825], [3.375, 7.465, 6.148], [9.518, 6.581, 5.569], [5.825, 0.786, 11.836], [7.717, 8.217, 6.244], [4.308, 5.77, 9.509], [3.365, 7.484, 7.773], [2.111, 4.739, 6.293], [3.585, 2.829, 17.343], [8.258, 4.146, 8.755], [6.875, 0.624, 7.304], [3.033, 4.495, 7.589], [9.944, 7.774, 7.858], [8.158, 8.764, 14.978], [0.346, 3.021, 11.418], [5.924, 9.937, 6.756], [8.842, 2.826, 8.003], [0.99, 7.745, 10.193], [4.935, 7.755, 5.692], [0.576, 4.932, 6.792], [10.242, 9.147, 5.663], [8.945, 6.97, 10.103], [9.245, 0.453, 9.366], [5.784, 2.665, 9.413], [5.98, 1.523, 8.296], [9.581, 9.494, 9.965], [5.348, 8.492, 11.207], [8.844, 4.071, 10.257], [9.411, 6.139, 14.815], [1.67, 0.915, 8.52], [10.326, 1.927, 6.033], [8.086, 10.448, 8.149], [2.046, 4.355, 9.943], [4.409, 8.224, 12.457], [4.902, 0.96, 21.022], [1.886, 5.117, 12.355], [1.412, 4.62, 24.806], [1.298, 10.229, 19.26], [8.417, 6.065, 23.276], [1.499, 3.555, 20.97], [8.462, 8.841, 20.911], [10.144, 7.629, 20.632], [5.266, 9.587, 17.044], [1.341, 1.032, 21.15], [6.66, 2.229, 22.8], [1.399, 4.911, 19.539], [1.406, 2.176, 24.743], [6.394, 8.97, 19.35], [3.161, 3.472, 24.382], [6.781, 1.013, 19.176], [6.662, 3.479, 24.386], [2.929, 3.56, 18.768], [4.915, 9.87, 24.802], [3.189, 2.327, 20.668], [10.159, 7.472, 22.785], [3.037, 7.618, 20.626], [8.412, 1.083, 21.159], [1.318, 6.252, 21.144], [7.751, 6.955, 14.065], [4.863, 0.099, 18.932], [6.665, 10.199, 22.989], [8.418, 9.877, 24.8], [8.382, 10.2, 19.383], [3.165, 4.943, 22.99], [10.318, 3.63, 19.028], [6.852, 7.548, 20.709], [10.162, 10.198, 22.979], [2.924, 0.963, 19.227], [3.16, 2.222, 22.794], [4.661, 1.699, 17.697], [4.915, 0.813, 23.28], [10.165, 8.726, 24.368], [1.413, 0.81, 23.268], [10.154, 2.226, 22.789], [7.067, 4.835, 14.83], [4.932, 6.721, 21.032], [8.506, 6.299, 21.141], [8.413, 2.184, 24.752], [4.915, 6.061, 23.279], [7.997, 7.005, 16.942], [3.167, 8.724, 24.372], [6.675, 7.477, 22.794], [3.169, 7.47, 22.79], [3.167, 10.195, 22.982], [4.909, 4.622, 24.81], [3.56, 9.054, 19.414], [1.144, 10.143, 17.225], [1.415, 7.429, 24.738], [2.834, 6.282, 19.126], [5.172, 5.457, 15.404], [10.176, 2.315, 20.697], [8.425, 7.433, 24.751], [6.664, 4.95, 22.997], [10.106, 8.832, 18.975], [8.413, 0.817, 23.274], [1.414, 6.056, 23.272], [6.684, 2.404, 20.613], [4.908, 2.179, 24.756], [10.091, 0.908, 19.234], [4.92, 7.43, 24.749], [8.414, 4.627, 24.807], [10.164, 4.943, 22.986], [8.457, 3.588, 20.745], [6.67, 8.727, 24.378], [10.161, 3.473, 24.378], [1.416, 9.87, 24.793], [2.308, 2.481, 16.44], [9.205, 4.114, 14.809], [3.459, 5.215, 14.46], [6.956, 3.694, 18.788], [4.924, 3.49, 20.668], [10.104, 8.439, 16.418], [7.013, 6.268, 19.155], [7.876, 5.811, 12.374], [10.225, 6.152, 19.061], [1.537, 7.013, 14.093], [8.68, 10.355, 13.264], [2.141, 8.25, 12.151], [8.162, 9.65, 17.432], [9.042, 4.274, 16.762], [5.946, 7.266, 14.832], [1.67, 0.113, 12.209], [8.829, 3.082, 12.887], [6.603, 8.268, 16.915], [6.245, 9.863, 11.116], [6.699, 0.881, 13.165], [2.908, 0.142, 15.044], [1.35, 8.794, 20.785], [1.334, 0.936, 15.323], [8.558, 4.82, 18.938], [4.914, 5.161, 18.928], [10.154, 1.926, 15.262]]}, "structure_after_r2SCAN": {"cell_angstrom": [10.5, 10.5, 30.0], "elements": "Si O Si O O O O O O Si O O O O Si Si O Si O Si O O O O Si O Si Si O O Si O O Si Si Si O O O Si O Si O O O Si Si Si Si O O O O O O O O O O O Si Si O O Si O O Si O O O O O O O Hf Hf O O Hf O O O Hf O O Hf O Hf O O Hf O Hf O O Hf Hf O O Hf O O Hf O O O O Hf Hf Hf O O O O O Hf O Hf O O O O O O O O Hf Hf O O O Hf Hf Hf O O O O O O Hf Hf O O U O O O La O O O O La La O O O O O U O O O O U U La O", "tags": "00010100001101010001111001111001111101100101001000011001000111011110001111212111112121212121211111221211212122221112212222211211122122121222122211111111111111111111111111", "positions_angstrom": [[9.522, 5.212, 6.412], [1.116, 10.161, 7.622], [8.882, 2.516, 6.405], [2.749, 2.654, 11.895], [2.77, 6.05, 5.579], [4.175, 0.622, 12.01], [8.828, 3.955, 5.628], [6.67, 3.954, 8.978], [2.35, 8.626, 5.697], [1.227, 9.735, 6.033], [0.035, 9.11, 14.094], [0.719, 3.825, 14.705], [7.623, 1.512, 6.138], [4.244, 8.522, 9.823], [9.323, 7.994, 6.352], [3.409, 4.486, 9.128], [2.025, 3.406, 5.317], [4.542, 7.228, 8.862], [2.175, 1.933, 7.368], [2.699, 1.056, 11.526], [8.704, 1.324, 10.599], [0.11, 1.216, 9.03], [4.477, 3.198, 16.389], [5.944, 7.46, 8.044], [6.15, 8.318, 6.664], [5.208, 5.745, 16.821], [1.696, 5.024, 14.114], [9.952, 7.9, 9.504], [2.546, 0.825, 9.876], [8.635, 5.38, 7.78], [1.447, 2.0, 5.91], [8.212, 7.748, 12.313], [6.091, 2.025, 10.862], [7.647, 6.832, 11.08], [9.291, 2.768, 11.13], [1.672, 3.756, 11.414], [1.71, 0.561, 5.19], [4.253, 3.157, 9.43], [6.169, 7.341, 10.716], [3.375, 7.465, 6.148], [9.518, 6.581, 5.569], [5.772, 0.81, 11.905], [7.717, 8.217, 6.244], [4.296, 5.78, 9.522], [3.365, 7.484, 7.773], [2.111, 4.739, 6.293], [3.59, 1.95, 16.963], [8.258, 4.146, 8.755], [6.875, 0.624, 7.304], [3.033, 4.495, 7.589], [9.944, 7.774, 7.858], [7.958, 8.041, 14.765], [0.382, 2.809, 11.27], [5.924, 9.937, 6.756], [8.842, 2.826, 8.003], [0.753, 7.597, 10.384], [4.935, 7.755, 5.692], [0.576, 4.932, 6.792], [10.242, 9.147, 5.663], [8.696, 6.91, 9.891], [9.235, 0.381, 9.32], [5.771, 2.662, 9.412], [5.98, 1.523, 8.296], [9.513, 9.431, 9.976], [5.139, 8.514, 11.185], [8.937, 4.04, 10.21], [9.299, 5.423, 14.382], [1.67, 0.915, 8.52], [10.326, 1.927, 6.033], [8.086, 10.448, 8.149], [2.06, 4.424, 10.006], [4.133, 8.166, 12.366], [4.855, 0.032, 20.685], [1.51, 4.983, 12.465], [1.387, 3.672, 24.454], [1.269, 9.313, 18.862], [8.392, 5.117, 22.924], [1.483, 2.625, 20.61], [8.448, 7.883, 20.536], [10.15, 6.722, 20.268], [5.209, 8.815, 16.694], [1.323, 0.089, 20.789], [6.635, 1.281, 22.448], [1.377, 3.991, 19.179], [1.38, 1.228, 24.391], [6.332, 8.035, 18.999], [3.136, 2.524, 24.03], [6.74, 0.078, 18.886], [6.637, 2.531, 24.034], [2.863, 2.652, 18.359], [4.89, 8.922, 24.45], [3.15, 1.391, 20.311], [10.134, 6.524, 22.433], [3.012, 6.696, 20.264], [8.398, 0.147, 20.818], [1.31, 5.322, 20.796], [7.597, 6.244, 13.726], [4.82, -0.799, 18.574], [6.64, 9.251, 22.637], [8.393, 8.929, 24.448], [8.365, 9.306, 19.059], [3.14, 3.995, 22.638], [10.243, 2.714, 18.744], [6.815, 6.624, 20.354], [10.136, 9.25, 22.627], [2.879, 0.048, 18.845], [3.135, 1.274, 22.443], [4.681, 0.887, 17.445], [4.89, -0.134, 22.928], [10.14, 7.778, 24.016], [1.388, -0.138, 22.916], [10.129, 1.278, 22.437], [7.015, 4.15, 14.544], [4.903, 5.797, 20.668], [8.484, 5.34, 20.773], [8.388, 1.236, 24.4], [4.89, 5.113, 22.927], [7.978, 6.26, 16.641], [3.141, 7.776, 24.021], [6.65, 6.529, 22.442], [3.143, 6.522, 22.438], [3.142, 9.247, 22.63], [4.884, 3.674, 24.458], [3.511, 8.144, 19.054], [1.008, 9.413, 16.782], [1.389, 6.481, 24.386], [2.798, 5.368, 18.771], [5.074, 4.723, 15.128], [10.17, 1.368, 20.368], [8.4, 6.485, 24.399], [6.639, 4.002, 22.645], [10.12, 7.905, 18.582], [8.388, -0.13, 22.922], [1.389, 5.108, 22.92], [6.616, 1.467, 20.297], [4.883, 1.231, 24.404], [10.071, -0.01, 18.899], [4.895, 6.482, 24.397], [8.389, 3.679, 24.455], [10.139, 3.996, 22.634], [8.423, 2.649, 20.498], [6.645, 7.779, 24.026], [10.135, 2.525, 24.026], [1.391, 8.922, 24.441], [2.408, 1.517, 15.966], [9.105, 3.409, 14.651], [3.266, 4.738, 14.377], [6.927, 2.773, 18.561], [4.857, 2.561, 20.344], [10.092, 7.578, 15.995], [6.979, 5.326, 18.826], [7.41, 5.458, 11.894], [10.206, 5.23, 18.748], [1.308, 6.533, 14.523], [8.333, 9.874, 13.23], [1.866, 8.027, 12.391], [8.101, 8.901, 17.13], [8.879, 3.511, 16.594], [5.797, 6.527, 14.523], [1.63, 0.187, 12.375], [8.815, 2.947, 12.69], [6.574, 7.504, 16.589], [6.184, 9.795, 11.346], [6.664, 0.937, 13.225], [2.66, -0.95, 14.595], [1.326, 7.878, 20.422], [1.23, 0.131, 14.865], [8.517, 3.927, 18.781], [4.88, 4.221, 18.581], [9.956, 1.22, 14.759]]}, "run_times": ["melt and quench of 2 cells with the learned potential PET-MAD, 64 runs (170 atoms): 2,102 to 7,234 s each on 4 vCPUs (AMD EPYC, Intel Xeon).", "r²SCAN relaxation, 128 runs (170 atoms): 391 to 4,549 s each on 16 vCPUs (AMD EPYC, Intel Xeon).", "HSE06 single point, 4 runs (170 atoms): 601 to 2,364 s each on 16 vCPUs (AMD EPYC, Intel Xeon)."]}